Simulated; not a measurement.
{"formula": "FeNi6Pt5", "space_group": "Immm", "property": "magnetic moments under pressure", "method": {"name": "r²SCAN, from cells of slightly less and more volume with the shape and atoms relaxed, at 0 K", "program": "dft", "known_error": "In our tests of r²SCAN on three strongly magnetic metals, the net moment's fall with pressure was within 12% of the measured one in two of them, but three times too small in YFe₂, and in 29 crystals whose d ln m/d ln V was 1 or more, another meta-GGA found no magnetic order in half, and typically differed by a factor of two in the rest."}, "notes": ["The values leave out spin–orbit coupling.", "The remaining notes are on the crystal's structure and ground state.", "r²SCAN puts the magnetic metals Cr, Fe and Co too low in energy beside many of their compounds, so one that has been made can seem unstable, most of all where that element is among its competing phases.", "r²SCAN can give a metal moments that are too large, or that the real one lacks, and can choose the wrong order."], "values": {"log_moment_slope_with_log_volume": 0.76, "hydrostatic_bulk_modulus_GPa": 227}, "structure": {"cell": {"a": 3.762, "b": 7.244, "c": 11.317}, "sites": [["Fe", "2a", 0, 0, 0], ["Ni", "4h", 0, 0.2532, 0.5], ["Ni", "8l", 0, 0.2479, 0.1651], ["Pt", "2d", 0.5, 0, 0.5], ["Pt", "4i", 0, 0, 0.3329], ["Pt", "4j", 0.5, 0, 0.1594]], "relaxed_in": "r²SCAN", "starting_structure": "a calculated one from the Alexandria database"}, "ground_state": {"method": "r²SCAN", "program": "dft", "energy_above_hull_meV_per_atom": 29, "magnetic_order": "ferromagnetic"}, "notes_on_the_results": {"notes": ["With 2% less and more volume (steps of 0.02 in ln V), and the shape and atoms relaxed, in the same magnetic order, the pressure changes by +4.77 and −4.32 GPa, which is a bulk modulus of 227 GPa. Each 1% of volume changes a by 0.30%, b by 0.40% and c by 0.30%.", "The integral of the spin density's size, which is 0.96 μB per atom, changes by −1.60% when squeezed and by +1.43% when stretched, so d ln m/d ln V is 0.76. The net moment changes by −0.146 and +0.127 μB per formula unit."]}, "run_times": {"this_property": ["r²SCAN relaxation in a fixed cell, 6 runs (12 atoms, 675 k-points, spin-polarised): from 53 s to 1.8 min (both of those: 4 steps) on 16 vCPUs (Intel Xeon), summing to 7.8 min."]}}